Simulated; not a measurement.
{"property": "migration barrier of a dopant or an impurity", "host": "Si3N4", "host_structure": "β-phase", "guest": "La", "defect": "interstitial La", "charge": 3, "unpaired_electrons": 0, "choice_of_charge": "Only this charge was tried. It needn't be the stable one at a given Fermi level.", "definition": "The highest point of the lowest path that was found on which the guest can travel without end in at least one direction, counted from the defect's lowest form (a form is a relaxed local minimum), at a fixed charge and spin. As for diffusion in equilibrium, the path needn't pass through that form, though a guest that starts there has to get out of it first. The guest may take a host atom's site while that atom stays beside it (within 3.3 Å for the lowest form, unless the path has a lower one, and about 4.3 Å on the way, or 0.3 Å more in the larger cell). It leaves out the energy to form the defect, and any trapping at others.", "method": "Plane-wave PAW DFT in our DFT code, on the host's r²SCAN lattice, with the supercell fixed and all atoms free. Forms were relaxed from many starts and joined by climbing-image elastic bands, in r²SCAN at 420 eV, in 126 sites with one mean-value k-point. The search then went on from its low forms and hops in 280 sites with the Γ point. In all it took 71 relaxations and 50 bands in r²SCAN. r²SCAN's barrier is from single points on the deciding structures, at 520 eV with one mean-value k-point. HSE06's adds to each of those the change from r²SCAN to HSE06 in the 126-site cell, where both relaxed the forms and the bands. HSE06 had no search of its own. The barrier has no spin polarisation. Single points at 420 eV, with the searches' k-points, then tested the lowest form and the highest saddle against r²SCAN's triplet and, if that lay under 2.5 eV above, against a start with opposite spins. Warnings about magnetism can come from those. A charged cell has a uniform background, and no correction, which would nearly cancel in a barrier. There is no zero-point, thermal, spin–orbit or added dispersion term.", "known_errors": "Against measured barriers of interstitials, r²SCAN missed 13 in covalent semiconductors, mostly silicon, by 0.11 eV on average (at worst 0.75 too low); 5 of H, Li and He in TiO₂, SnO₂ and In₂O₃ by 0.42 eV on average (at worst 1.15 too low); and 10 loosely measured ones, most in nitrides, by 0.43 eV on average (at worst 1.15 too low). HSE06 did about as well. None was of a halogen or in HfO₂, ZrO₂ or Al₂O₃, and a measured barrier can include trapping or be along a harder direction. The search can miss a lower form or path. A second one, with other random starts and twice the effort, moved 3 of 97 barriers by over 0.1 eV. VASP, on the same structures, came within 0.02 eV of 18 r²SCAN barriers of closed-shell defects in hosts with a gap, on average, and 0.11 at worst.", "migration_barrier_eV": {"r2SCAN": 0.26, "HSE06": 0.31}, "r2SCAN_barrier_is_for_travel": "along [0 0 1]", "directions": {"about": "These are r²SCAN's as relaxed, and those by extent count from form A. Directions and planes are in the conventional cell, and stand for their equivalents, which together may span more dimensions than one path does. All but the lowest had a lighter search, and so are upper bounds.", "r2SCAN_barriers_by_extent_of_travel_eV": {"along [0 0 1]": 0.26}}, "path": {"about": "Structures and energies here are r²SCAN's as relaxed, before the final single points, and energies count from form A. A letter stands for all of a form's copies by symmetry, and a hop may be taken either way. Up to five of the lowest forms are listed, with those on the path. Other atoms than those named may lie well off their sites.", "forms": {"A": {"r2SCAN_energy_eV": 0.0, "is": "La between the sites. Nearest to the guest are 3 N at 2.45 Å, 6 N at 2.72 to 2.73 Å and at least 3 Si at 2.86 Å."}, "B": {"r2SCAN_energy_eV": 8.36, "is": "La 0.8 Å from a site of N, with a displaced Si atom 2.6 Å from it. Nearest to the guest are 1 N at 2.11 Å and 3 N at 2.46 to 2.51 Å."}, "C": {"r2SCAN_energy_eV": 9.27, "is": "La between the sites, with a displaced Si atom 2.8 Å from it. Nearest to the guest are 2 N at 2.06 to 2.18 Å and 2 N at 2.40 to 2.52 Å."}, "D": {"r2SCAN_energy_eV": 9.87, "is": "La between the sites. Nearest to the guest are 2 N at 2.16 Å and 1 N at 2.37 Å."}, "E": {"r2SCAN_energy_eV": 10.72, "is": "La 0.9 Å from a site of N, with a displaced N atom 2.1 Å from it. Nearest to the guest are 2 N at 2.12 to 2.31 Å, 2 N at 2.56 Å and 3 Si at 2.58 to 2.61 Å."}}, "hops": [{"hop": 1, "between": ["A", "A"], "largest_moves": "La by 1.4 Å", "r2SCAN_energies_along_it_eV": [0.0, 0.12, 0.26, 0.12, 0.0], "is_the_highest": true}], "a_sequence_of_hops_that_repeats": [1], "at_the_highest_saddle": "Nearest to the guest are 6 N at 2.52 Å and at least 6 Si at 2.94 Å."}, "r2SCAN_as_relaxed_by_sites_in_the_supercell_eV": {"126": 0.27, "280": 0.26, "126, for the larger cell's form and saddle": 0.27}, "structures": {"about": "The cells are the host's r²SCAN ones. The atoms are those within 4.5 Å of the guest, in Å from it, as r²SCAN relaxed them. The saddle needn't lie beside the lowest form.", "space_group": "P6_3/m (176)", "conventional_cell_ang": [[7.605, 0.0, 0.0], [-3.803, 6.587, 0.0], [0.0, 0.0, 2.906]], "supercell_ang": [[0.0, 0.0, 14.528], [15.211, 0.0, 0.0], [-7.606, 13.173, 0.0]], "lowest_form": ["La 0.00 0.00 0.00", "N -1.08 2.20 0.00", "N -1.37 -2.03 0.00", "N 2.44 -0.17 0.00", "N -2.32 0.19 1.41", "N 1.00 -2.11 1.41", "N 1.32 1.92 1.41", "N 1.00 -2.11 -1.41", "N 1.33 1.92 -1.41", "N -2.32 0.19 -1.41", "Si 0.25 -2.85 0.00", "Si 2.34 1.64 0.00", "Si -2.59 1.21 0.00", "Si -0.24 2.77 1.47", "Si 2.52 -1.17 1.47", "Si -2.27 -1.59 1.47", "Si -2.27 -1.59 -1.48", "Si 2.52 -1.17 -1.48", "Si -0.24 2.77 -1.48", "N 2.38 -0.21 2.89", "N -1.01 2.17 2.89", "N -1.37 -1.96 2.89", "N -1.37 -1.96 -2.90", "N 2.38 -0.21 -2.90", "N -1.01 2.17 -2.90", "Si 2.21 1.52 2.91", "Si -2.42 1.15 2.91", "Si 0.21 -2.67 2.91", "Si 0.21 -2.67 -2.92", "Si 2.21 1.52 -2.92", "Si -2.42 1.15 -2.92", "N 0.00 -4.49 0.00", "N 3.89 2.25 0.00", "N -3.89 2.24 0.00"], "highest_saddle": ["La 0.00 0.00 0.00", "N -2.42 0.17 0.69", "N 1.06 -2.18 0.69", "N -1.36 -2.01 -0.69", "N 2.42 -0.17 -0.69", "N 1.36 2.01 0.69", "N -1.06 2.18 -0.69", "Si -2.33 -1.63 0.74", "Si -0.25 2.83 0.74", "Si 0.25 -2.83 -0.74", "Si 2.57 -1.20 0.74", "Si -2.57 1.20 -0.74", "Si 2.33 1.63 -0.74", "N -1.33 -1.90 2.14", "N 2.32 -0.20 2.14", "N -0.98 2.11 2.14", "N -2.32 0.20 -2.14", "N 0.98 -2.11 -2.14", "N 1.33 1.90 -2.14", "Si -2.46 1.15 2.19", "Si 0.23 -2.71 2.19", "Si 2.23 1.55 2.19", "Si -2.23 -1.55 -2.19", "Si -0.23 2.71 -2.19", "Si 2.46 -1.15 -2.19", "N -2.39 0.21 3.62", "N 1.01 -2.17 3.62", "N 1.38 1.96 3.62", "N 2.39 -0.21 -3.62", "N -1.38 -1.96 -3.62", "N -1.01 2.17 -3.62"]}, "warnings_in_any_run_including_those_set_aside": {"cutoff_below_recommended": "The cutoff of 420 eV is below the recommended 500 eV.", "neb_end_point": "The first end point is at least 8.910 eV higher than another geometry on the same side of the energy maximum, so the barrier from this end point is underestimated."}, "run_times": ["a first look at one charge, with several r²SCAN relaxations side by side, in our DFT code (127 atoms): 185 s on 16 vCPUs (AMD EPYC).", "a stretch of the search, which is many r²SCAN relaxations and elastic bands, in our DFT code, 3 runs (127 to 281 atoms): 1,472 to 6,816 s each on 16 vCPUs (AMD EPYC).", "r²SCAN single point, in our DFT code, 2 runs (127 atoms): 20 to 49 s each on 16 vCPUs (AMD EPYC).", "r²SCAN single point, at the higher cutoff and on the finer mesh, in our DFT code, 2 runs (281 atoms): 46 to 58 s each on 16 vCPUs (AMD EPYC).", "relaxations in r²SCAN and then in HSE06, in our DFT code (127 atoms): 106 s on 16 vCPUs (AMD EPYC).", "elastic bands in r²SCAN and then in HSE06, with their ends' relaxations, in our DFT code (127 atoms): 245 s on 16 vCPUs (AMD EPYC).", "HSE06 single point, in our DFT code (127 atoms): 95 s on 16 vCPUs (AMD EPYC).", "r²SCAN single points that test a closed shell against spin-polarised states, in our DFT code, 3 runs (127 to 281 atoms): 73 to 175 s each on 16 vCPUs (AMD EPYC)."]}